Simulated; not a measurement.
{"step": "cyclo[CH2CH2CHCHCHCHCHCH]* → cyclo[CH2CHCHCHCHCHCHCH]* + H*", "face": "η₂-CuAl(001)", "about": "Part of a network of reactions for the thermal atomic layer deposition of CuAl on itself. The slab was cut from the crystal at rev-vdW-DF2's lattice (a = 12.064, b = 4.085, c = 6.914 Å), and is 11.3 Å thick, with its lowest 70% of atoms held and Al and Cu outermost. That cell is monoclinic, with β = 124.9°. In rev-vdW-DF2 it had the lowest surface energy of 43 endings of 6 low-index faces that aren't polar, each in its smallest cell, at chemical potentials midway between those of the film's equilibria with its two neighbouring solids. In rev-vdW-DF2's tests of this slab with Cl, CO and an adatom, a finer k-mesh than the energies' moved an energy of adsorption by up to 0.02 eV (1.6%), a wider cell (where the site was the same) by 0.01 eV (1.1%), and more held layers by 0.05 eV (3.6%), where the percentages are of those energies' mean size. The film is taken to be this form of the crystal, though it may grow in another, or be amorphous.", "method": "Plane-wave PAW DFT in our DFT code. rev-vdW-DF2 made the structures and vibrations, from starts that learned potentials proposed, and r²SCAN+rVV10, optB88-vdW and RPBE are single points on those structures. optB88-vdW is close kin to rev-vdW-DF2, so their agreement shows little, and RPBE has no dispersion, so it binds large fragments too weakly. A star marks what is adsorbed. Each fragment is alone in its cell on a clean face, where a film that grows is crowded and rough. Energies are electronic, with no zero-point energy unless they say so. The slab is Al60Cu55, with its lowest 80 atoms held, in a cell of 1.23 nm² by 27.5 Å, with a dipole correction. Its k-mesh is 2×2 shifted for structures and 3×3 shifted for energies, which are extrapolated from a Gaussian smearing of 0.2 eV. Each energy had a search for lower electronic states. rev-vdW-DF2's also tested for a magnet, and the other methods have spin only where it found one. Wavenumbers are with the slab held still, so by the reduced mass the stretch of a bond to one of its atoms is too low, by up to about half where that atom is much the lighter. Reactants and products are each at their lowest found, and apart, from runs that aren't among those timed here. Free molecules and solids were relaxed in rev-vdW-DF2 too, in cells and meshes of their own, and each method has one cutoff for them and the slab. Atoms count as bonded within 1.22 times the sum of their covalent radii plus 0.1 Å, and hollows of different stacking aren't told apart.", "search": "The learned potential PET-MAD began 18 scans and 40 guesses with the bonds half made, and refined the lowest, which it also tried at 24 other places. Another learned potential climbed from 32 copies of the lowest tops. DFT tried 3 of the lowest paths, and a lower one may exist. Moves between sites and conformers are taken to be faster than the step. One calculator jumped between all these structures, which is the likely cause of any warning on its trajectory's energy.", "known_errors": ["Against 15 barriers of small molecules on Ru, Rh, Ir and NiAl, derived from measurements (three are those of functionals that match molecular beams, one of them RPBE), the mean absolute error was 0.41 eV (46% of the mean size) in rev-vdW-DF2, 0.50 (55%) in r²SCAN+rVV10, 0.35 (39%) in optB88-vdW and 0.16 (18%) in RPBE. On average rev-vdW-DF2 put the 7 from the gas 0.56 eV (77%) too low, the 5 splittings on the surface 0.29 eV (31%) too low and the 3 recombinations 0.28 eV (22%) too high. In rev-vdW-DF2, 29 differences between them of over 0.2 eV (0.87 on average) were 58% off, and 86% had the right sign. So rev-vdW-DF2 missed our pass mark (0.2 eV and 25%, with differences under 50% off and 85% right in sign). RPBE met it. Trends between faces are barely tested. No measured case had a halogen, a precursor or a large ligand, or was on Mo or a silicide.", "A random 162 steps were searched again on PET-MAD alone, about three times as hard and from another seed. In rev-vdW-DF2 its top was over 0.1 eV lower (about 14% of a typical barrier) in 24, and that much higher in 11. Only 10 of the lower ones were converged saddles that lead to the products, and those were at most 0.5 eV lower.", "As a test of the program alone, VASP made r²SCAN+rVV10 single points on the same structures for 1099 steps of smaller fragments without spin. Its barriers differed from our DFT code's by a mean 0.004 eV (0.6% of their mean size), and by at most 0.03."], "outcome": "The top is a saddle that was converged on DFT's forces, with a negative curvature along its mode. DFT relaxations from its two sides gave the structures before and after it. Those could stop at 0.05 eV/Å, so either may be a shelf and no true minimum.", "top_above_the_reactants_eV": {"rev-vdW-DF2": 1.21, "r²SCAN+rVV10": 1.29, "optB88-vdW": 1.29, "RPBE": 1.42, "range": "0.21 eV, 16% of their mean size (0.08 eV without RPBE)"}, "top_above_the_free_molecule_eV": {"rev-vdW-DF2": -1.46, "r²SCAN+rVV10": -1.52, "optB88-vdW": -1.5, "RPBE": 0.0, "range": "1.52 eV, 136% of their mean size (0.06 eV without RPBE)", "signs": "too near zero to tell"}, "reaction_energy_eV": {"rev-vdW-DF2": 0.4, "r²SCAN+rVV10": 0.48, "optB88-vdW": 0.33, "RPBE": 0.54, "range": "0.21 eV, 48% of their mean size (0.15 eV without RPBE)", "signs": "agree"}, "rates": {"about": "By transition-state theory, at kT/h over the highest in free energy of the top and the two sides, with no tunnelling, diffusion or count of equivalent paths. Where two fragments meet, a constant is per site, and is to be multiplied by both coverages. The adsorbate's atoms vibrate harmonically on a rigid slab, with imaginary modes and those under 50 cm⁻¹ raised to that, which understates the entropy of what is loosely bound.", "°C": [200, 300, 400], "forward": {"rev-vdW-DF2_zero_point_change_to_the_top_eV": -0.22, "rev-vdW-DF2_prefactor_over_the_top_at_300_°C_per_s": "4.6e+12", "log10_rate_constant_per_s": {"rev-vdW-DF2": [2.0, 4.0, 5.3], "r²SCAN+rVV10": [1.2, 3.3, 4.8], "optB88-vdW": [1.1, 3.2, 4.7], "RPBE": [-0.2, 2.1, 3.7], "range": [2.2, 1.9, 1.6], "range_without_RPBE": [0.9, 0.8, 0.6]}}, "backward": {"rev-vdW-DF2_zero_point_change_to_the_top_eV": -0.08, "rev-vdW-DF2_prefactor_over_the_top_at_300_°C_per_s": "4.9e+12", "log10_rate_constant_per_s": {"rev-vdW-DF2": [4.9, 6.3, 7.3], "r²SCAN+rVV10": [4.9, 6.3, 7.3], "optB88-vdW": [3.2, 4.9, 6.1], "RPBE": [4.1, 5.7, 6.7], "range": [1.7, 1.4, 1.2], "range_without_RPBE": [1.7, 1.4, 1.2]}}, "from_the_gas": {"about": "Of an ideal gas that is trapped at every collision, and then either leaves or takes this step, on 15 sites a nm².", "collisions_per_site_and_s_at_10_Pa": [7800.0, 7100.0, 6600.0], "log10_chance_per_collision": {"rev-vdW-DF2": [0.0, 0.0, 0.0], "r²SCAN+rVV10": [0.0, 0.0, 0.0], "optB88-vdW": [0.0, 0.0, 0.0], "RPBE": [-4.1, -4.3, -4.4], "range": [4.1, 4.3, 4.4], "range_without_RPBE": [0.0, 0.0, 0.0]}}}, "in_rev-vdW-DF2": {"apart": {"cyclo[CH2CH2CHCHCHCHCHCH]*": "C to 1 Al (×3)", "cyclo[CH2CHCHCHCHCHCHCH]*": "C to 1 Al (×3)", "H*": "H to 1 Al"}, "along_the_path": {"before": {"eV_against_the_top_on_the_structures_mesh": -1.12, "parting_C12–H14_Å": 1.11, "bonded": "C to 1 Al (×3)"}, "top": {"eV_against_the_top_on_the_structures_mesh": 0.0, "parting_C12–H14_Å": 1.76, "bonded": "C to 1 Al (×3); H to 1 Cu; C to 1 Cu"}, "after": {"eV_against_the_top_on_the_structures_mesh": -0.22, "parting_C12–H14_Å": 2.67, "bonded": "C to 1 Al (×3); H to 1 Al and 1 Cu; C to 1 Cu"}}, "at_the_top": {"bonds_to_the_slab_Å": {"C1–Al(s)": [2.31], "C5–Al(s)": [2.17], "C7–Al(s)": [2.04], "H14–Cu(s)": [1.74], "C17–Cu(s)": [2.26]}, "own_bonds_Å": {"C1–C3": 1.4, "C3–C5": 1.43, "C5–C7": 1.52, "C7–C9": 1.55, "C9–C12": 1.5, "C12–C15": 1.4, "C1–C17": 1.48, "C15–C17": 1.43}, "bader_charge_e": -1.77, "bader_charges_e": {"C1": -0.33, "C3": -0.06, "C5": -0.44, "C7": -0.55, "C9": 0.06, "C12": -0.06, "C15": -0.05, "C17": -0.13}, "work_function_eV": {"clean": 4.09, "with_it": 3.87}, "d_band_centre_of_the_bonded_atoms_when_clean_eV": -3.45, "largest_move_of_a_slab_atom_Å": 0.43, "wavenumbers_cm-1": "762i 78 92 125 184 188 229 272 313 332 365 436 476 581 588 651 686 697 731 737 779 813 837 861 866 910 933 954 1004 1013 1042 1079 1144 1191 1217 1238 1279 1298 1339 1374 1397 1411 1414 1491 1493 2874 2882 2899 2958 2987 2995 3011 3022 3050", "structure_Å": "C1 0.00 0.00 2.32; H2 0.78 -0.66 2.73; C3 0.35 1.36 2.36; H4 1.39 1.53 2.65; C5 -0.38 2.54 2.05; H6 0.06 3.40 2.60; C7 -1.89 2.59 1.95; H8 -2.15 3.65 1.81; C9 -2.67 2.08 3.19; H10 -2.00 2.04 4.08; H11 -3.46 2.80 3.43; C12 -3.31 0.74 2.98; H13 -4.26 0.56 3.49; H14 -4.20 1.12 1.51; C15 -2.63 -0.42 2.62; H16 -3.25 -1.33 2.63; C17 -1.30 -0.71 2.19; H18 -1.11 -1.79 2.24; Al(s) 0.73 -0.34 0.16; Al(s) 0.46 3.17 0.15; Al(s) -2.67 1.78 0.25; Cu(s) -5.18 1.44 0.11; Cu(s) -1.76 -0.62 -0.02"}}, "notes": ["No barrier was sought between the gas and its adsorbed state."], "run_times": ["a search for a fragment's poses with the learned potential PET-MAD (133 atoms): 1,476 s on 16 vCPUs (Intel Xeon).", "a search for a step's saddles with the learned potential PET-MAD (133 atoms): 1,495 s on 16 vCPUs (AMD EPYC).", "rev-vdW-DF2 search for a saddle and its ends in our DFT code, with the learned potential PET-MAD choosing the steps, 2 runs (133 atoms): 924 to 1,149 s each on 16 vCPUs (AMD EPYC).", "rev-vdW-DF2 relaxation of a slab in our DFT code (115 atoms): 109 s on 16 vCPUs (Intel Xeon).", "rev-vdW-DF2 single point on a slab in our DFT code, with a search for lower electronic states, 3 runs (115 to 133 atoms): 61 to 1,312 s each on 16 vCPUs (Intel Xeon).", "r²SCAN+rVV10 single point on a slab in our DFT code, with a search for lower electronic states, 2 runs (115 to 133 atoms): 171 to 524 s each on 16 vCPUs (AMD EPYC, Intel Xeon).", "optB88-vdW single point on a slab in our DFT code, with a search for lower electronic states, 2 runs (115 to 133 atoms): 94 to 266 s each on 16 vCPUs (Intel Xeon).", "RPBE single point on a slab in our DFT code, with a search for lower electronic states, 2 runs (115 to 133 atoms): 43 to 78 s each on 16 vCPUs (AMD EPYC, Intel Xeon).", "searches for saddles and their ends with a learned potential, and not DFT (133 atoms): 19 s on one shared H100.", "rev-vdW-DF2 force constants of an adsorbate by finite differences in our DFT code, 3 runs (133 atoms): 696 to 1,518 s each on 16 vCPUs (AMD EPYC, Intel Xeon)."]}